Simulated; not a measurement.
{"material": "amorphous SiO₂/largely crystalline HfO₂ with an oxide layer of Th", "family": "dipole layers between amorphous silica and largely crystalline hafnia", "design": {"dopant": "Th", "codopant": null, "share": 50}, "added_cations_1e14_per_cm2": {"Th": 7.26}, "method": "Learned potentials made this structure. NEP89 quenched the two films, and PET-MAD relaxed them, and then, with every mass set to 25 u, melted the middle of the stack at 5000 K, held it at 3200 K for 4.5 ps, cooled it to 1400 K in 9 ps and then to 100 K, and relaxed it. r²SCAN at 500 eV (PAW, Γ point, dipole correction) then relaxed it for up to 12 steps, towards 0.12 eV/Å. Atoms tagged 0 stayed where the potentials put them, and those tagged 2 moved as one body. The undoped stacks' and crystalline oxides' values were calculated beforehand in the DFT code, with the same PAW files. A threshold shift is the vacuum step of a blank, which is the same stack with a layer of HfO₂, less this stack's.", "check_against_measurements": "This method missed its check: for six elements, differences between mean shifts were 0.32 V off, where 0.25 was allowed and predicting no change gives 0.44. That supports a large change's direction, and not its size. The other quantities are unchecked. No measured shift was compared for Th.", "limits": "There is no silicon channel, gate metal or fixed charge, and the layer was put at the interface by hand. The potentials have no explicit long-range electrostatics. PET-MAD's energies favour large dipoles more than r²SCAN's do, so it probably exaggerates differences between layers. The slab's free faces can set its gap. The melt's height is fixed by an assumed volume for each oxide, which the added thickness mostly repeats.", "note": "This is one small glass. Its step scatters from glass to glass by 0.6 to 1.2 V, depending on the layer, so only the mean of many is a prediction. A state's shares are as the DFT code divides it among the atoms, and another division would give other shares.", "zero_of_the_shifts": "The blank only adds HfO₂ to HfO₂, which should shift nothing, yet its vacuum step lies 0.26 ± 0.05 V from that of the stack with no layer, for an unknown cause. So the zero of these shifts is unsure by about that much, and those from the blank were mostly more negative than the measured ones.", "threshold_shift_of_all_cells_V": {"mean": -0.469, "standard_error": 0.066, "cells": 127, "mean_from_the_stack_with_no_layer": -0.197}, "r2SCAN": {"vacuum_step_hafnia_less_silica_eV": -1.553, "slab_gap_eV": 4.245, "highest_filled_state_shares": {"O": 0.89, "Si": 0.0, "Hf": 0.02, "Th": 0.09}, "lowest_empty_state_shares": {"O": 0.41, "Si": 0.0, "Hf": 0.58, "Th": 0.01}, "threshold_shift_V": -0.143, "largest_force_left_eV_per_angstrom": 0.081, "dopants": {"Th": {"effective_coordination_number": 5.72, "oxygen_bond_angstrom": 2.33, "share_of_its_oxygens_on_Si": 0.38, "share_of_its_oxygens_on_Hf": 0.56}}, "Si_O_Si_bridges": 42, "oxygens_on_one_Si": 12, "O_O_bonds": 0}, "structure_from_the_learned_potentials": {"cell_angstrom": [10.5, 10.5, 30.0], "elements": "O O O O O Si Si O O O O O O O Si O O Si O O O Si Si Si Si O O Si O O O Si O Si O O O O O O O Si O O O Si O Si O O Si Si O O Si O Si O O Si Si O O O Si O Si O O Si O Si O O O O Hf Hf O Hf Hf O O O O O O O O Hf O O Hf Hf O Hf O Hf Hf O O O Hf O Hf Hf O Hf O Hf O O O O Hf O Hf Hf O Hf O Hf O Hf O O O O O O O O O O O O O O O Hf Hf Hf O O O O O O Th Th O O Th O O Th Th O O O O Th Th O O Th O O", "tags": "000100001100000111100001011101001111100100100110101111101101001110011110211212212211111222212122211111211222112122121222111211122212112221212112111111111111111111111111", "positions_angstrom": [[8.595, 2.858, 5.339], [7.49, 2.323, 7.65], [4.572, 2.184, 7.934], [4.116, 3.562, 12.422], [8.938, 7.068, 8.591], [7.246, 3.088, 6.24], [4.482, 1.883, 6.345], [7.182, 4.684, 6.523], [7.88, 3.11, 11.8], [1.872, 10.426, 10.322], [0.291, 10.341, 8.004], [3.583, 8.041, 5.888], [9.866, 8.601, 6.298], [5.073, 6.066, 6.452], [10.054, 2.414, 5.942], [9.885, 4.814, 11.789], [1.624, 6.425, 11.853], [4.621, 1.692, 9.518], [3.322, 2.369, 10.198], [5.875, 2.416, 5.661], [7.478, 7.368, 6.489], [3.532, 6.531, 6.492], [8.811, 2.454, 8.572], [6.196, 5.852, 15.544], [6.568, 6.095, 7.026], [8.841, 3.774, 9.489], [3.223, 8.284, 10.639], [10.4, 0.767, 13.994], [2.935, 6.519, 8.012], [3.378, 4.935, 10.112], [10.207, 0.818, 5.604], [3.209, 9.513, 6.475], [9.171, 1.887, 14.216], [0.668, 10.003, 11.355], [1.265, 8.858, 12.325], [2.498, 4.349, 14.759], [9.002, 1.155, 9.484], [2.65, 5.409, 5.678], [6.499, 6.269, 8.647], [5.917, 2.118, 10.425], [4.184, 0.282, 6.1], [2.167, 3.931, 6.219], [0.875, 5.501, 9.613], [8.343, 9.506, 8.116], [10.048, 2.59, 7.552], [7.64, 6.884, 9.646], [6.259, 1.938, 13.296], [9.527, 10.202, 9.014], [7.787, 5.747, 10.797], [0.786, 3.398, 5.515], [3.204, 3.662, 11.146], [2.466, 7.796, 12.028], [9.996, 9.443, 10.356], [4.457, 0.093, 9.764], [0.86, 5.203, 11.196], [2.064, 4.099, 7.853], [3.155, 9.622, 9.682], [3.385, 7.608, 13.327], [1.741, 9.798, 5.88], [8.524, 4.326, 10.961], [8.673, 8.107, 7.322], [3.147, 9.31, 8.077], [0.534, 6.246, 14.369], [6.83, 5.624, 17.047], [7.287, 9.16, 11.801], [3.262, 2.797, 5.814], [2.335, 5.307, 8.924], [7.267, 8.269, 10.4], [5.862, 8.986, 12.543], [6.828, 1.799, 11.77], [8.45, 8.573, 12.762], [0.245, 10.005, 6.414], [3.847, 2.76, 24.594], [4.932, 2.728, 20.986], [8.669, 4.558, 14.915], [1.405, 2.759, 24.654], [8.948, 0.925, 20.441], [2.554, 4.508, 24.229], [9.055, 8.008, 22.64], [1.006, 9.736, 19.473], [10.466, 6.258, 23.13], [9.095, 9.763, 24.59], [5.027, 6.249, 20.979], [2.269, 8.166, 18.91], [7.411, 1.174, 19.176], [4.979, 9.776, 20.876], [2.457, 9.803, 20.882], [9.095, 2.763, 24.593], [6.653, 2.76, 24.647], [2.554, 1.008, 24.228], [6.334, 1.011, 22.829], [8.0, 2.948, 16.824], [7.8, 4.51, 24.221], [3.826, 4.476, 20.534], [1.405, 9.757, 24.653], [10.468, 2.76, 23.124], [9.057, 1.017, 22.636], [8.936, 4.841, 17.066], [3.631, 1.032, 20.477], [10.268, 8.093, 19.076], [3.045, 8.578, 15.942], [10.25, 4.759, 18.85], [2.554, 8.007, 24.23], [7.701, 6.275, 20.731], [6.321, 6.282, 19.196], [5.216, 6.261, 23.12], [6.33, 4.511, 22.83], [7.801, 8.009, 24.222], [5.736, 9.694, 17.093], [1.053, 6.445, 19.162], [3.807, 1.011, 22.642], [2.512, 6.13, 20.506], [6.654, 6.261, 24.646], [3.847, 9.763, 24.6], [8.794, 8.02, 20.488], [3.806, 8.014, 22.643], [3.634, 8.001, 20.504], [7.804, 1.011, 24.22], [1.082, 1.009, 22.838], [10.47, 9.758, 23.123], [10.283, 6.273, 20.96], [9.044, 4.666, 20.525], [9.743, 2.787, 20.918], [5.216, 2.76, 23.121], [7.43, 0.295, 11.562], [2.03, 5.444, 17.729], [4.942, 4.674, 18.889], [1.08, 4.511, 22.843], [1.407, 6.258, 24.661], [3.85, 6.261, 24.597], [4.849, 0.895, 18.876], [6.655, 9.761, 24.648], [5.002, 7.918, 19.054], [10.206, 9.777, 21.034], [9.052, 4.516, 22.638], [3.803, 4.514, 22.64], [9.095, 6.26, 24.602], [2.538, 2.943, 20.043], [1.082, 8.005, 22.841], [6.262, 9.671, 19.122], [5.216, 9.761, 23.124], [7.444, 2.864, 14.885], [0.12, 3.736, 16.452], [6.332, 8.011, 22.831], [4.13, 0.304, 14.68], [6.988, 7.094, 14.808], [2.316, 0.633, 18.725], [5.735, 2.155, 16.012], [4.06, 2.632, 14.466], [2.415, 6.426, 15.712], [6.018, 4.414, 14.779], [10.306, 0.874, 18.95], [5.045, 8.654, 14.494], [4.698, 6.491, 15.635], [3.011, 2.309, 16.726], [0.317, 3.851, 14.206], [9.326, 7.711, 14.622], [7.698, 4.424, 19.034], [0.064, 0.616, 12.342], [7.487, 7.972, 18.864], [1.196, 1.701, 14.405], [1.319, 2.786, 18.094], [6.181, 2.766, 18.165], [7.724, 9.719, 20.663], [10.139, 9.87, 14.755], [3.699, 0.056, 16.902], [1.63, 3.831, 11.663], [9.573, 6.674, 16.624]]}, "structure_after_r2SCAN": {"cell_angstrom": [10.5, 10.5, 30.0], "elements": "O O O O O Si Si O O O O O O O Si O O Si O O O Si Si Si Si O O Si O O O Si O Si O O O O O O O Si O O O Si O Si O O Si Si O O Si O Si O O Si Si O O O Si O Si O O Si O Si O O O O Hf Hf O Hf Hf O O O O O O O O Hf O O Hf Hf O Hf O Hf Hf O O O Hf O Hf Hf O Hf O Hf O O O O Hf O Hf Hf O Hf O Hf O Hf O O O O O O O O O O O O O O O Hf Hf Hf O O O O O O Th Th O O Th O O Th Th O O O O Th Th O O Th O O", "tags": "000100001100000111100001011101001111100100100110101111101101001110011110211212212211111222212122211111211222112122121222111211122212112221212112111111111111111111111111", "positions_angstrom": [[8.595, 2.858, 5.339], [7.49, 2.323, 7.65], [4.572, 2.184, 7.934], [4.119, 3.575, 12.363], [8.938, 7.068, 8.591], [7.246, 3.088, 6.24], [4.482, 1.883, 6.345], [7.182, 4.684, 6.523], [7.887, 3.131, 11.787], [1.89, 10.413, 10.321], [0.291, 10.341, 8.004], [3.583, 8.041, 5.888], [9.866, 8.601, 6.298], [5.073, 6.066, 6.452], [10.054, 2.414, 5.942], [9.892, 4.837, 11.738], [1.672, 6.373, 11.846], [4.635, 1.675, 9.506], [3.32, 2.34, 10.172], [5.875, 2.416, 5.661], [7.478, 7.368, 6.489], [3.532, 6.531, 6.492], [8.811, 2.454, 8.572], [6.236, 5.905, 15.432], [6.568, 6.095, 7.026], [8.834, 3.791, 9.468], [3.23, 8.26, 10.616], [10.433, 0.827, 13.946], [2.935, 6.519, 8.012], [3.395, 4.927, 10.081], [10.207, 0.818, 5.604], [3.209, 9.513, 6.475], [9.197, 1.935, 14.144], [0.679, 9.981, 11.334], [1.257, 8.815, 12.296], [2.497, 4.39, 14.69], [9.018, 1.16, 9.483], [2.65, 5.409, 5.678], [6.499, 6.269, 8.647], [5.939, 2.127, 10.387], [4.184, 0.282, 6.1], [2.167, 3.931, 6.219], [0.871, 5.551, 9.58], [8.343, 9.506, 8.116], [10.048, 2.59, 7.552], [7.638, 6.894, 9.64], [6.262, 1.936, 13.244], [9.527, 10.202, 9.014], [7.772, 5.758, 10.797], [0.786, 3.398, 5.515], [3.208, 3.647, 11.092], [2.476, 7.771, 12.001], [10.002, 9.427, 10.342], [4.476, 0.079, 9.765], [0.867, 5.204, 11.145], [2.064, 4.099, 7.853], [3.168, 9.613, 9.678], [3.411, 7.605, 13.287], [1.741, 9.798, 5.88], [8.517, 4.344, 10.936], [8.673, 8.107, 7.322], [3.147, 9.31, 8.077], [0.548, 6.311, 14.33], [6.857, 5.651, 16.938], [7.314, 9.192, 11.763], [3.262, 2.797, 5.814], [2.335, 5.307, 8.924], [7.283, 8.286, 10.376], [5.878, 9.048, 12.479], [6.846, 1.806, 11.729], [8.486, 8.628, 12.723], [0.245, 10.005, 6.414], [3.816, 2.829, 24.46], [4.918, 2.801, 20.854], [8.699, 4.622, 14.82], [1.375, 2.828, 24.52], [8.942, 0.99, 20.297], [2.524, 4.578, 24.094], [9.024, 8.078, 22.506], [0.992, 9.796, 19.361], [10.436, 6.327, 22.996], [9.065, 9.833, 24.456], [5.015, 6.32, 20.846], [2.254, 8.225, 18.776], [7.405, 1.22, 19.043], [4.966, 9.847, 20.754], [2.436, 9.852, 20.772], [9.064, 2.832, 24.458], [6.623, 2.83, 24.513], [2.523, 1.078, 24.094], [6.304, 1.08, 22.695], [8.013, 2.998, 16.721], [7.77, 4.58, 24.087], [3.804, 4.552, 20.397], [1.375, 9.826, 24.519], [10.438, 2.83, 22.99], [9.027, 1.086, 22.502], [8.952, 4.886, 16.975], [3.617, 1.1, 20.351], [10.256, 8.161, 18.954], [3.062, 8.598, 15.863], [10.232, 4.794, 18.749], [2.523, 8.077, 24.096], [7.691, 6.343, 20.597], [6.311, 6.349, 19.076], [5.186, 6.33, 22.986], [6.3, 4.58, 22.696], [7.771, 8.079, 24.088], [5.76, 9.746, 16.953], [1.033, 6.499, 19.038], [3.776, 1.08, 22.508], [2.493, 6.203, 20.388], [6.624, 6.33, 24.511], [3.817, 9.832, 24.465], [8.784, 8.079, 20.349], [3.775, 8.084, 22.509], [3.617, 8.07, 20.368], [7.773, 1.08, 24.085], [1.052, 1.079, 22.704], [10.439, 9.828, 22.989], [10.269, 6.335, 20.829], [9.024, 4.72, 20.402], [9.736, 2.843, 20.799], [5.186, 2.83, 22.987], [7.478, 0.321, 11.511], [2.045, 5.436, 17.678], [4.933, 4.738, 18.762], [1.05, 4.58, 22.708], [1.377, 6.327, 24.526], [3.819, 6.33, 24.462], [4.846, 0.939, 18.754], [6.624, 9.831, 24.514], [4.987, 7.996, 18.923], [10.188, 9.845, 20.907], [9.021, 4.586, 22.503], [3.773, 4.584, 22.506], [9.065, 6.329, 24.467], [2.532, 3.017, 19.928], [1.052, 8.074, 22.707], [6.276, 9.747, 18.995], [5.185, 9.831, 22.99], [7.455, 2.929, 14.779], [0.131, 3.795, 16.356], [6.302, 8.081, 22.697], [4.115, 0.334, 14.636], [7.042, 7.168, 14.756], [2.308, 0.702, 18.64], [5.748, 2.257, 15.901], [4.034, 2.645, 14.405], [2.46, 6.447, 15.629], [6.077, 4.502, 14.622], [10.289, 0.919, 18.818], [5.067, 8.716, 14.435], [4.741, 6.527, 15.57], [3.029, 2.304, 16.639], [0.319, 3.925, 14.123], [9.351, 7.787, 14.597], [7.659, 4.452, 18.951], [0.094, 0.612, 12.309], [7.478, 8.032, 18.726], [1.227, 1.772, 14.325], [1.329, 2.863, 17.97], [6.172, 2.832, 18.04], [7.718, 9.775, 20.531], [10.193, 9.952, 14.756], [3.67, 0.047, 16.844], [1.615, 3.804, 11.563], [9.64, 6.701, 16.607]]}, "run_times": ["melt and quench of 2 cells with the learned potential PET-MAD, 64 runs (168 atoms): 2,776 to 5,001 s each on 4 vCPUs (AMD EPYC, Intel Xeon).", "r²SCAN relaxation, 127 runs (168 atoms): 162 to 802 s each on 16 vCPUs (AMD EPYC, Intel Xeon).", "HSE06 single point, 4 runs (168 atoms): 509 to 933 s each on 16 vCPUs (AMD EPYC, Intel Xeon)."]}